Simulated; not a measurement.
{"formula": "NaSCN", "space_group": "Pnma", "property": "large polarons", "method": {"name": "r²SCAN, by Fröhlich's model and Feynman's solution of it, from the band masses, the Born charges and the vibrations at Γ", "program": "dft", "known_error": "In our tests on six simple semiconductors and halides, the electrons' coupling lay within 20% of the value that follows from measurements in five (listed by Devreese, arXiv:cond-mat/0004497) and was half of it in CuCl (whose measured phonon we took from memory), and holes, edges of d or f bands and compounds of Pb, Bi or Po weren't tested."}, "notes": ["Masses are in electron masses, at the polar phonons' energy from each band edge, and α is the Fröhlich coupling. The model leaves out short-range forces, which can trap a carrier whatever its α.", "Here k is in the reciprocal vectors of the cell that is given.", "The remaining notes are on the crystal's structure and ground state.", "The gap in r²SCAN is typically 20 to 30% too narrow, by our tests."], "caution": "Some of these results are doubtful; see the notes after them.", "structure": {"cell": {"a": 13.343, "b": 4.019, "c": 5.614}, "sites": [["Na", "4c", 0.1047, 0.25, 0.0597], ["C", "4c", 0.3844, 0.25, 0.1244], ["N", "4c", 0.4338, 0.25, 0.2985], ["S", "4c", 0.3145, 0.25, 0.8867]], "relaxed_in": "r²SCAN", "starting_structure": "a measured one from the Crystallography Open Database"}, "values": {"electron_frohlich_coupling": null, "electron_polaron_binding_meV": null, "electron_polaron_mass_m_e": null, "hole_frohlich_coupling": 6.15, "hole_polaron_binding_meV": null, "hole_polaron_mass_m_e": null, "mean_longitudinal_polar_phonon_meV": 32}, "ground_state": {"method": "r²SCAN", "program": "dft", "energy_above_hull_meV_per_atom": 60, "magnetic_order": "none"}, "notes_on_the_results": {"notes": ["ε∞ is 2.66 and ε₀ is 4.74, and 1/ε∞ − 1/ε₀, as a mean over directions, is 0.164. The longitudinal polar modes that screen most lie at about 29 meV.", "Electrons, at a point near k = (0.08, 0, 0.47): the conductivity mass is 1.5, and α uses ⟨√m⟩² = 2.0, over 2 bands. Summed over the polar modes, α is 4.85, and with a mean phonon of 32 meV the length √(ħ/2mω) is 7.8 Å. The polaron is bound by 165 meV, and its mass is 13. With the band's anisotropy, the coupling is taken to add to the polaron's mass as α = 6.40 would in a round band. The bands' mixing, which is left out, would make the polaron heavier. By direction and band, the masses run from about 0.40 to 13 or more, so one mass stands for them only roughly. The polaron's mass is unsure, since at so strong a coupling it rises steeply with any error in α, and the carrier may trap itself. None of these numbers for the electrons counts as a value, since in r²SCAN another valley at a point near k = (0, 0.5, 0), or a flat stretch of the band, lies within 0.05 eV of their edge, and the model leaves that out.", "Holes, at Γ: the conductivity mass is 2.2, and α uses ⟨√m⟩² = 3.3, over 2 bands. Summed over the polar modes, α is 6.15, and with a mean phonon of 32 meV the length √(ħ/2mω) is 5.9 Å. The polaron is bound by 223 meV, and its mass is 290. With the band's anisotropy, the coupling is taken to add to the polaron's mass as α = 10.28 would in a round band. The bands' mixing, which is left out, would make the polaron heavier. By direction and band, the masses run from about 0.80 to 25 or more, so one mass stands for them only roughly. The polaron's binding and mass count as no value, since so strongly coupled a carrier may well trap itself and hop, which a large polaron's model doesn't describe.", "The remaining notes are on the crystal's structure and ground state.", "Learned potentials relaxed some other structures of this formula and put them higher, and DFT didn't calculate them, so one may still be lower."]}, "run_times": {"this_property": ["r²SCAN DFPT Γ-point phonons, permittivity and Born charges with their ground state (16 atoms, 32 k-points, further k-points of its own for the field's response): 41 s on 4 vCPUs (Intel Xeon 6975P-C).", "r²SCAN single point with band energies, 2 runs (16 atoms, 32 k-points): 4 s (bands at 56 k-points) and 11 s (bands at 197 k-points) on 16 vCPUs.", "r²SCAN single point with band energies, 4 runs (16 atoms, 32 k-points): from 7 s (bands at 1 k-point) to 8 s (bands at 15 k-points) on 4 vCPUs (Intel Xeon), summing to 29 s.", "Together these used 8.7 vCPU-minutes."]}}